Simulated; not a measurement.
{"material": "amorphous Hf₃₅Mg₃₀Al₂₆Ti₉ oxide", "family": "amorphous high-κ oxides", "design": {"base": "Hf", "second": "Mg", "second_percent": 30, "third": "Al", "third_percent": 26, "fourth": "Ti", "fourth_percent": 9, "nitrogen": 0}, "nominal_atomic_percent": {"Al": 10.12, "Hf": 13.62, "Mg": 11.67, "O": 61.09, "Ti": 3.5}, "method": "One cell of this glass, which learned potentials quenched from the melt and DFT then relaxed. One cell's values scatter about the glass's. Springs kept the hot anions from pairing. So fast a quench leaves more disorder than a real glass has, and the composition may really crystallise or unmix. VASP then calculated the cells in r²SCAN+rVV10 at one k-point, without spin. A cell counts as relaxed if no force is over 0.15 eV/Å. A learned potential proposes how the ions follow a strain or a field, and directions in which it slides are pinned. That can leave one cell's modulus a fifth too high. The moduli are Voigt's averages, an upper bound. Neighbours are counted within 1.32 times the cation's usual distance to its three nearest anions, and their means are over the cations. The mean bond length averages each kind of bond's median. The formation energy is from the elements' crystals and molecules, whose runs had their own cutoff and k-meshes, with no correction. The electrons' responses are plain r²SCAN's. The spectrum is of independent electrons on a finer mesh, with the empty bands raised by HSE06's shift. Tauc's line is fitted where α is 30,000 to 200,000 per cm, and no gap is given where it ends well below the cells' lowest transitions. The index is at 633 nm, from ε∞ in a finite field, with that spectrum's dispersion.", "check_against_measurements": {"summary": "Against measurements on dense films and bulk glasses of oxides and oxynitrides, this method's mean error, and its root-mean-square error in a change, were: density 1% low and 5% (45 cases); Young's modulus 18% low and 21% (29 cases); index 1% high and 3% (34 cases); dielectric constant κ 3% low and 37% (76 cases); Tauc gap 13% low and 23% (31 cases, and 1 with no value). Over amorphous materials of all sorts, they were 1% high and 2% for 50 bond lengths, and 1% high and 13% for 53 coordination numbers. No formation energy or thermal conductivity was compared.", "properties": {"density": {"bar": "met", "least_change_taken_as_resolved": "12%"}, "Young's modulus": {"bar": "missed, with an error in a change of 21% (23% among films), against a bar of 11% and 64% for predicting no change", "least_change_taken_as_resolved": "26%"}, "refractive index": {"bar": "missed, with an error in a change of 4.1% among films, against a bar of 3.5% and 19% for predicting no change", "least_change_taken_as_resolved": "7%"}, "dielectric constant κ": {"bar": "missed, with an error in a change of 37% (45% among films), against a bar of 15% and 90% for predicting no change", "least_change_taken_as_resolved": "57%"}, "Tauc gap": {"bar": "missed, with an error in a change of 23%, against a bar of 9% and 39% for predicting no change", "least_change_taken_as_resolved": "26%"}, "mean bond length": {"bar": "missed, with an error in a change of 2.7% among films, against a bar of 2% and 22% for predicting no change", "least_change_taken_as_resolved": "4%"}, "mean coordination number": {"bar": "missed, with an error in a change of 13% (15% among films), against a bar of 10% and 69% for predicting no change", "least_change_taken_as_resolved": "17%"}}}, "atoms_in_the_cell": {"Al": 10, "Hf": 14, "Mg": 12, "O": 61, "Ti": 3}, "density_g_per_cm3": 6.036, "youngs_modulus_gpa": 138.27, "mean_coordination": 5.41, "mean_bond_length_angstrom": 2.004, "formation_energy_ev_per_atom": -3.379, "static_dielectric_constant": 14.209, "refractive_index": 1.912, "tauc_gap_ev": 4.876, "bulk_modulus_gpa": 121.994, "shear_modulus_gpa": 52.731, "electronic_dielectric_constant": 3.562, "hse06_gap_between_levels_at_gamma_ev": 4.778, "failures": [], "structure_from_the_learned_potential": {"cubic_cell_side_angstrom": 10.498, "positions_angstrom": {"Al": [[0.052, 1.52, 9.759], [3.132, 4.268, 0.016], [4.205, 1.628, 9.75], [7.938, 3.485, 6.215], [10.319, 6.579, 4.398], [0.556, 4.724, 1.897], [1.889, 9.86, 10.359], [9.554, 6.083, 9.941], [6.301, 5.831, 5.033], [5.474, 1.757, 6.816]], "Hf": [[4.516, 7.383, 9.148], [3.105, 1.022, 4.963], [7.154, 1.243, 9.366], [0.694, 3.602, 4.85], [6.467, 9.227, 6.58], [6.595, 1.084, 3.912], [5.041, 6.417, 1.789], [7.835, 8.338, 3.814], [0.327, 9.33, 5.498], [10.206, 7.942, 1.538], [9.389, 9.442, 8.747], [4.331, 3.919, 4.235], [4.471, 9.83, 1.415], [6.886, 4.431, 9.22]], "Mg": [[1.787, 6.915, 9.997], [5.922, 3.209, 1.472], [9.688, 0.589, 2.515], [1.869, 9.582, 3.102], [3.981, 4.944, 7.384], [10.084, 1.663, 7.092], [7.898, 5.8, 1.838], [3.048, 8.193, 6.559], [8.994, 2.943, 1.496], [8.602, 6.578, 6.879], [7.284, 8.689, 0.885], [2.642, 2.131, 1.87]], "O": [[7.37, 2.847, 0.162], [7.526, 10.018, 4.918], [9.487, 4.777, 0.827], [9.514, 2.914, 5.74], [6.663, 2.437, 5.572], [9.877, 10.239, 6.893], [1.06, 9.425, 1.356], [6.067, 5.129, 3.402], [0.896, 7.932, 3.654], [5.006, 0.376, 5.516], [0.732, 2.574, 8.533], [3.088, 3.895, 8.802], [2.378, 9.713, 5.464], [10.273, 1.605, 0.935], [2.956, 6.607, 7.963], [0.539, 5.69, 8.887], [5.482, 5.683, 8.524], [1.44, 1.872, 6.019], [3.299, 0.385, 2.968], [8.547, 7.157, 0.558], [8.327, 5.717, 8.74], [3.076, 6.961, 5.024], [3.648, 5.981, 0.135], [10.333, 5.582, 5.91], [7.902, 9.889, 10.01], [10.421, 7.949, 9.83], [10.303, 3.475, 3.025], [9.101, 1.142, 8.811], [7.677, 5.179, 5.851], [3.249, 1.224, 8.267], [3.606, 8.04, 2.406], [4.818, 8.515, 7.5], [2.548, 2.853, 3.861], [3.629, 5.312, 2.847], [2.049, 4.429, 6.446], [5.409, 8.132, 0.362], [0.696, 10.436, 9.293], [8.031, 1.745, 2.795], [8.802, 9.297, 2.287], [9.143, 6.663, 3.079], [6.028, 10.082, 2.549], [1.085, 5.414, 3.686], [6.679, 7.421, 2.44], [7.968, 8.372, 7.612], [0.384, 0.116, 3.959], [2.991, 0.644, 0.408], [7.762, 3.18, 7.934], [6.288, 5.124, 0.759], [1.011, 6.415, 1.29], [5.235, 2.47, 3.184], [4.906, 5.093, 5.729], [4.015, 2.634, 6.087], [4.203, 2.949, 0.551], [6.488, 7.572, 5.221], [2.943, 8.554, 9.907], [6.559, 0.466, 7.572], [1.803, 3.798, 1.045], [5.461, 0.516, 10.457], [9.313, 7.897, 5.22], [1.006, 7.805, 6.799], [5.474, 2.483, 8.622]], "Ti": [[1.214, 5.978, 7.231], [2.516, 6.757, 3.444], [2.316, 2.639, 7.631]]}}, "structure_relaxed_by_dft": {"cubic_cell_side_angstrom": 10.476, "positions_angstrom": {"Al": [[0.058, 1.52, 9.736], [3.127, 4.259, 0.019], [4.201, 1.633, 9.73], [7.92, 3.479, 6.208], [10.289, 6.566, 4.393], [0.552, 4.709, 1.891], [1.896, 9.846, 10.329], [9.534, 6.081, 9.92], [6.283, 5.812, 5.02], [5.46, 1.751, 6.806]], "Hf": [[4.518, 7.373, 9.125], [3.09, 1.012, 4.952], [7.143, 1.244, 9.345], [0.685, 3.589, 4.834], [6.446, 9.214, 6.554], [6.573, 1.08, 3.909], [5.022, 6.403, 1.779], [7.808, 8.316, 3.799], [0.329, 9.311, 5.474], [10.191, 7.937, 1.541], [9.37, 9.424, 8.725], [4.307, 3.904, 4.238], [4.464, 9.818, 1.41], [6.873, 4.424, 9.213]], "Mg": [[1.786, 6.902, 9.965], [5.918, 3.198, 1.487], [9.671, 0.607, 2.523], [1.89, 9.542, 3.092], [3.968, 4.945, 7.375], [10.066, 1.658, 7.075], [7.879, 5.793, 1.826], [3.034, 8.167, 6.554], [8.976, 2.938, 1.49], [8.577, 6.569, 6.871], [7.27, 8.677, 0.888], [2.634, 2.127, 1.872]], "O": [[7.359, 2.84, 0.167], [7.511, 10.0, 4.908], [9.463, 4.77, 0.824], [9.49, 2.901, 5.723], [6.638, 2.44, 5.561], [9.86, 10.217, 6.874], [1.081, 9.402, 1.348], [6.044, 5.102, 3.391], [0.882, 7.917, 3.646], [4.998, 0.368, 5.503], [0.728, 2.577, 8.513], [3.081, 3.884, 8.785], [2.384, 9.679, 5.454], [10.254, 1.596, 0.933], [2.938, 6.594, 7.96], [0.533, 5.674, 8.871], [5.467, 5.667, 8.511], [1.432, 1.862, 6.012], [3.305, 0.38, 2.959], [8.531, 7.15, 0.561], [8.305, 5.712, 8.721], [3.055, 6.936, 5.017], [3.639, 5.971, 0.135], [10.311, 5.563, 5.895], [7.895, 9.872, 9.998], [10.405, 7.942, 9.806], [10.276, 3.456, 3.015], [9.089, 1.135, 8.791], [7.662, 5.171, 5.84], [3.249, 1.215, 8.247], [3.587, 8.023, 2.401], [4.804, 8.493, 7.474], [2.529, 2.843, 3.851], [3.614, 5.294, 2.838], [2.058, 4.418, 6.417], [5.395, 8.112, 0.365], [0.704, 10.418, 9.262], [8.0, 1.75, 2.782], [8.801, 9.288, 2.303], [9.113, 6.644, 3.077], [6.03, 10.047, 2.547], [1.068, 5.4, 3.673], [6.663, 7.396, 2.426], [7.946, 8.363, 7.594], [0.421, 0.132, 3.944], [2.987, 0.66, 0.404], [7.755, 3.165, 7.925], [6.278, 5.116, 0.749], [1.008, 6.396, 1.285], [5.196, 2.45, 3.179], [4.891, 5.084, 5.725], [3.999, 2.619, 6.074], [4.209, 2.953, 0.552], [6.459, 7.554, 5.204], [2.946, 8.54, 9.88], [6.555, 0.47, 7.552], [1.8, 3.782, 1.043], [5.455, 0.516, 10.435], [9.288, 7.883, 5.211], [0.99, 7.776, 6.774], [5.464, 2.486, 8.602]], "Ti": [[1.208, 5.953, 7.213], [2.505, 6.735, 3.429], [2.315, 2.627, 7.613]]}}, "run_times": ["melt and quench on the learned potential PET-MAD-S 1.6 (with VASP's single points, to correct its pressure), 6 runs (98 to 100 atoms): 3,566 to 4,137 s each on 4 vCPUs (Intel Xeon).", "r²SCAN+rVV10 relaxation in VASP, 6 runs (98 to 100 atoms): 395 to 705 s each on 16 vCPUs (AMD EPYC, Intel Xeon).", "r²SCAN response to a field in VASP, 4 runs (98 to 100 atoms): 922 to 1,753 s each on 16 vCPUs (AMD EPYC, Intel Xeon).", "r²SCAN+rVV10 force constants in VASP, 4 runs (98 to 100 atoms): 589 to 823 s each on 16 vCPUs (AMD EPYC).", "r²SCAN+rVV10 elastic constants in VASP, 6 runs (98 to 100 atoms): 779 to 1,487 s each on 16 vCPUs (AMD EPYC, Intel Xeon).", "HSE06 levels in VASP, 4 runs (98 to 100 atoms): 120 to 173 s each on 16 vCPUs (AMD EPYC, Intel Xeon).", "r²SCAN optical spectrum in VASP, 4 runs (98 to 100 atoms): 463 to 935 s each on 16 vCPUs (AMD EPYC, Intel Xeon)."]}